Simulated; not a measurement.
{"formula": "Hf2N", "space_group": "P-3m1", "property": "vacancy", "of": {"defect": "Hf vacancy", "charge": 0}, "method": {"name": "r²SCAN supercell, relaxed in a fixed cell", "program": "dft", "known_error": "In 25 pure metals the vacancy's energy was 0.3 eV from the measured one on average and up to 1.1 eV off; no alloy or metallic compound was checked, and of magnetic compounds only two oxides, whose O vacancies were 0.3 and 0.9 eV too high."}, "notes": ["It is in a supercell of 54 atoms that repeats every 9.7 Å.", "Its cell was run without spin, so no moment was looked for.", "In the compound the chemical potential of Hf is at most its element's, and wherever it is lower, the vacancy costs less by as much.", "The values leave out spin–orbit coupling."], "structure": {"cell": {"a": 3.224, "c": 5.165}, "sites": [["Hf", "2d", "1/3", "2/3", 0.2477], ["N", "1a", 0, 0, 0]], "relaxed_in": "r²SCAN", "starting_structure": "a calculated one from the Alexandria database"}, "values": {"formation_energy_with_its_atom_put_in_its_element_eV": 4.0, "the_same_with_no_atom_moved_eV": 4.64, "element_as": "hcp Hf (space group P6_3/mmc)", "change_of_net_moment_muB": null}, "ground_state": {"method": "r²SCAN", "program": "dft", "energy_above_hull_meV_per_atom": 0, "magnetic_order": "none"}, "notes_on_the_results": {"notes": ["Relaxing moves the nearest atoms: 3 N by 0.11 Å outwards.", "A learned potential (PET-OMat) gave DFT its first guess, and found no other low minimum by pushing the atoms around this vacancy."]}, "run_times": {"this_property": ["The learned potential PET-OMat, relaxations of a supercell with a vacancy (53 atoms, 1 defect position): 25 s on 16 vCPUs (AMD EPYC).", "r²SCAN relaxation in a fixed cell, 2 runs (18 k-points): 50 s (54 atoms, 4 steps) and 84 s (53 atoms, 6 steps) on 16 vCPUs (Intel Xeon).", "r²SCAN single point, 2 runs: 45 s (3 atoms, 3,240 k-points) and 4.5 min (53 atoms, 180 k-points) on 16 vCPUs (Intel Xeon).", "r²SCAN single point, 2 runs: 13 s (3 atoms, 324 k-points) and 1.9 min (53 atoms, 18 k-points) on 4 vCPUs (Intel Xeon).", "Together these used 2.2 vCPU-hours.", "Its runs, timed or not, include those on the perfect crystal, but not any shared ones behind its element's energy."]}}